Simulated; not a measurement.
{"formula": "Sn4As3", "space_group": "R-3m", "property": "the optical frequencies, with the atoms that move in each", "method": {"name": "lattice dynamics at Γ, starting from the crystal as relaxed in OFR2", "program": "VASP 6.6.1", "run_in": "OFR2", "as_run": ["VASP calculated the vibrations at Γ from displacements in OFR2, for the relaxed crystal."], "in_general": "The harmonic frequencies at the zone centre of the primitive cell are calculated in the ground state's own method and magnetic order, for a metal or an insulator. They leave out the longitudinal shift, anharmonicity and the rest of the zone, so they can't show that a crystal is stable. Against 15 or more crystals' measurements, r²SCAN's and HSE06's highest frequency was typically 2 or 3% off, more if soft. Our DFT code gives the force constants, or VASP the forces on displaced atoms, from which our own scripts take them. The scripts impose the crystal's symmetry and the acoustic sum rule, and find the modes."}, "notes": ["VASP calculated the vibrations at Γ from displacements in OFR2, for the relaxed crystal."], "values": {"lowest_optical_vibration_at_Γ_in_cm⁻¹": 50, "highest_vibration_at_Γ_without_the_longitudinal_shift_in_cm⁻¹": 170}, "structure": {"cell": {"a": 4.079, "c": 35.912}, "sites": [["Sn", "6c", 0, 0, 0.1359], ["Sn", "6c", 0, 0, 0.2887], ["As", "3a", 0, 0, 0], ["As", "6c", 0, 0, 0.4296]], "relaxed_in": "OFR2", "starting_structure": "a calculated one from the Materials Project"}, "notes_on_the_results": {"notes": ["Optical vibrations at Γ in cm⁻¹, each with the element that has the largest share of its kinetic energy: 50 (×2, 80% Sn), 57 (×2, 75% Sn), 77 (72% Sn), 85 (65% Sn), 87 (×2, 92% Sn), 115 (×2, 75% As), 117 (74% As), 135 (79% Sn), 142 (×2, 67% As), 156 (×2, 73% As), 159 (55% Sn), 170 (66% As).", "Each element's frequency in cm⁻¹, if one of its atoms moved in every primitive cell, all in step, with the other atoms held, as a root mean square over sites and directions: Sn 94 and As 122. The root mean square of all the frequencies at Γ, with the three acoustic ones as zero, is 107 cm⁻¹."]}, "run_times": {"this_calculation": ["VASP, OFR2 forces in one displaced cell for Γ phonons, 8 runs (7 atoms, 675 k-points): 5.9 to 9.4 min each on 16 vCPUs, summing to 59 min."]}}